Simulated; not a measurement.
{"formula": "Ba3ZrTa4O15", "space_group": "P4/mbm", "property": "electric field gradients and quadrupole couplings", "method": {"name": "r²SCAN", "program": "dft", "known_error": "In our tests on 74 crystals, 83 quadrupole couplings of various elements lay typically 10% from the measured ones, and within 25% four times in five, though small ones can be far off."}, "notes": ["The gradients are for atoms at rest. Vzz is the tensor's principal value of largest size. A coupling is the size of eQVzz/h, for the isotope's tabulated quadrupole moment Q (Stone, IAEA, INDC(NDS)-0833, 2021). A site's number counts its element's sites in the structure's order.", "Spin–orbit coupling is left out, which can move the gradients at and beside Ta. In our tests it moved some heavy elements' by next to nothing, and Bi's in Bi₂Se₃ by over half.", "The remaining notes are on the crystal's structure and ground state.", "The gap in r²SCAN is typically 20 to 30% too narrow, by our tests."], "caution": "Some of these results are doubtful; see the notes after them.", "values": {"sites": {"Ba1": {"Vzz_1e21_V_per_m2": -0.55, "asymmetry": 0.0, "isotope": "137Ba", "quadrupole_coupling_size_MHz": 3.13, "highest_NQR_line_MHz": 1.56}, "Ba2": {"Vzz_1e21_V_per_m2": 9.19, "asymmetry": 0.52, "isotope": "137Ba", "quadrupole_coupling_size_MHz": 52.4, "highest_NQR_line_MHz": 27.4}, "Zr": {"Vzz_1e21_V_per_m2": -16.1, "asymmetry": 0.47, "isotope": "91Zr", "quadrupole_coupling_size_MHz": 68.6, "highest_NQR_line_MHz": 19.8}, "Ta": {"Vzz_1e21_V_per_m2": -14.4, "asymmetry": 0.56, "isotope": "181Ta", "quadrupole_coupling_size_MHz": 1107, "highest_NQR_line_MHz": 229}, "O1": {"Vzz_1e21_V_per_m2": -3.36, "asymmetry": 0.81, "Vzz_axis": "along c (towards a neighbouring Zr)", "isotope": "17O", "quadrupole_coupling_size_MHz": 2.08, "highest_NQR_line_MHz": 0.567}, "O2": {"Vzz_1e21_V_per_m2": -2.42, "asymmetry": 0.85, "Vzz_axis": "along c", "isotope": "17O", "quadrupole_coupling_size_MHz": 1.5, "highest_NQR_line_MHz": 0.406}, "O3": {"Vzz_1e21_V_per_m2": 2.68, "asymmetry": 0.75, "Vzz_axis": "along c (towards a neighbouring Ta)", "isotope": "17O", "quadrupole_coupling_size_MHz": 1.66, "highest_NQR_line_MHz": 0.457}, "O4": {"Vzz_1e21_V_per_m2": 0.088, "asymmetry": 0.85, "Vzz_axis": "at right angles to c", "isotope": "17O", "quadrupole_coupling_size_MHz": 0.055, "highest_NQR_line_MHz": 0.015}, "O5": {"Vzz_1e21_V_per_m2": 2.88, "asymmetry": 0.37, "Vzz_axis": "at right angles to c (towards a neighbouring Ta)", "isotope": "17O", "quadrupole_coupling_size_MHz": 1.78, "highest_NQR_line_MHz": 0.521}}}, "structure": {"cell": {"a": 12.717, "c": 3.997}, "sites": [["Ba", "2a", 0, 0, 0], ["Ba", "4g", 0.1702, 0.6702, 0], ["Zr", "2c", 0, 0.5, 0.5], ["Ta", "8j", 0.0747, 0.2135, 0.5], ["O", "2d", 0, 0.5, 0], ["O", "4h", 0.2832, 0.7832, 0.5], ["O", "8i", 0.0822, 0.2044, 0], ["O", "8j", 0.0105, 0.6646, 0.5], ["O", "8j", 0.0659, 0.8617, 0.5]], "relaxed_in": "r²SCAN", "starting_structure": "a calculated one from the Materials Project"}, "ground_state": {"method": "r²SCAN", "program": "dft", "energy_above_hull_meV_per_atom": 21, "magnetic_order": "none"}, "notes_on_the_results": {"notes": ["By Löwdin's projections, O1's p orbital along the axis of Vzz holds 1.67 electrons, and the two across it 1.66 each on average; O3's p orbital along the axis of Vzz holds 1.61 electrons, and the two across it 1.68 each on average; O5's p orbital along the axis of Vzz holds 1.62 electrons, and the two across it 1.68 each on average. These counts move charge from anions to cations, so they compare only between sites with like neighbours, and to about 0.03 electron. In our tests an imbalance of under 0.2 electron followed the gradient poorly.", "Where the asymmetry is near 1, Vzz's sign and axis say little.", "The remaining notes are on the crystal's structure and ground state.", "The crystal's relaxation began in space group P4bm with 46 atoms in the primitive cell, and ended within 0.03 Å of the higher symmetry of space group P4/mbm."]}, "run_times": {"this_property": ["r²SCAN single point with electric field gradients (46 atoms, 90 k-points): 53 s on 16 vCPUs (Intel Xeon).", "r²SCAN single point (46 atoms, 90 k-points): 68 s on 16 vCPUs (Intel Xeon).", "Together these used 32 vCPU-minutes."]}}